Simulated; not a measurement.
{"formula": "MnRh2S4", "space_group": "Fd-3m", "property": "surface energy and band edges", "of": {"face": "(1 0 0)", "terminations": ["Mn, with 2 S at 1.12 Å beneath it as cut", "2 S, with 2 Rh at 0.13 Å beneath it as cut"]}, "method": {"name": "r²SCAN on a slab", "program": "dft"}, "notes": ["The cut breaks 8.0 Rh–S (2.38 Å) and 4.0 Mn–S (2.40 Å) bonds per nm², for the two new faces together.", "The slab's two sides differ, so its energy and stress are their means, and any pair of numbers is in the order of the terminations.", "The slab is bare and stoichiometric. A learned potential (PET-OMat) chose its cut.", "The remaining notes are on the crystal's structure and ground state.", "r²SCAN can choose the wrong magnetic order, or give one to a crystal that really has none."], "caution": "Some of these results are doubtful; see the notes after them.", "values": {"mean_surface_energy_J_per_m2": null, "ionisation_energy_eV": null, "electron_affinity_eV": null}, "structure": {"origin_choice": 2, "cell": {"a": 10.012}, "sites": [["Mn", "8a", 0.125, 0.125, 0.125], ["Rh", "16d", 0.5, 0.5, 0.5], ["S", "32e", 0.2631, 0.2631, 0.2631]], "relaxed_in": "r²SCAN", "starting_structure": "a calculated one from the Alexandria database", "slab": {"atoms": 56, "thickness_A": 20.0, "surface_cell": {"a": 7.08, "b": 7.08, "gamma": 90.0}}}, "ground_state": {"method": "r²SCAN", "program": "dft", "energy_above_hull_meV_per_atom": 0, "magnetic_order": "antiferromagnetic"}, "notes_on_the_results": {"notes": ["As cut, the slab has an electric field inside, from a polar cut or from charge that passes between its sides, and it wasn't relaxed. Another termination of this face needn't have one. Such a field tilts a slab's levels, and makes its energy depend on its thickness. So its figures are unreliable, and none is given as a value.", "The remaining notes are on the crystal's structure and ground state.", "Without a U, the gap in r²SCAN of a compound with moments on an open d shell can be several times too narrow."], "on_the_method": {"known_error": "None applies, since it gives no value."}}, "run_times": {"this_property": ["The learned potential PET-OMat, first guess at the structure, which DFT may not use (14 atoms): 14 s on 4 vCPUs (AMD EPYC).", "The learned potential PET-OMat, screening and relaxations of candidate slabs, 3 runs (at most 96 atoms): from 1.7 min (1 face) to 5.6 min (7 faces) on 16 vCPUs (AMD EPYC), summing to 9.7 min.", "r²SCAN single point, 24 runs (spin-polarised): from 23 s (28 atoms, 56 k-points) to 8.8 min (112 atoms, 32 k-points, cell with vacuum) on 16 vCPUs (AMD EPYC), summing to 71 min.", "r²SCAN single point, 4 runs (spin-polarised): from 30 s (14 atoms, 112 k-points) to 70 s (14 atoms, 120 k-points) on 4 vCPUs (AMD EPYC), summing to 3.1 min.", "r²SCAN relaxation in a fixed cell, 12 runs (spin-polarised, cell with vacuum): from 33 s (28 atoms, 36 k-points, 3 steps) to 8.6 min (84 atoms, 18 k-points, 6 steps) on 16 vCPUs (AMD EPYC), summing to 43 min.", "r²SCAN single point with band energies, 4 runs (spin-polarised, cell with vacuum): from 80 s (42 atoms, 64 k-points, bands at 7 k-points) to 14 min (112 atoms, 32 k-points, bands at 14 k-points) on 16 vCPUs (AMD EPYC), summing to 34 min.", "r²SCAN single point with band energies, 2 runs (14 atoms, bands at 1 k-point, spin-polarised): 10 s (4×4×4 k-mesh) and 13 s (3×3×3 k-mesh) on 4 vCPUs (AMD EPYC).", "HSE06 single point with band energies (14 atoms, 3×3×3 k-mesh, bands at 2 k-points, spin-polarised): 26 s on 16 vCPUs (AMD EPYC).", "HSE06 single point, 4 runs (spin-polarised, cell with vacuum): from 7.4 min (42 atoms, 6 k-points) to 21 min (84 atoms, 6 k-points) on 16 vCPUs (AMD EPYC), summing to 48 min.", "Together these used 55 vCPU-hours.", "These runs were for 5 cuts of its faces together."]}}